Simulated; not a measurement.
{"formula": "Fe2OF3", "space_group": "Imma", "property": "electric field gradients and quadrupole couplings", "method": {"name": "r²SCAN+U (U = 2.5 eV on Fe)", "program": "dft", "known_error": "In our tests on 74 crystals, none a known magnet or with a U, 83 quadrupole couplings lay typically 10% from the measured ones, but small ones can be far off, and in four salts with nearly degenerate d orbitals Fe's Mössbauer splittings were mostly 1.6 to 3 times too large."}, "notes": ["The gradients are for atoms at rest. Vzz is the tensor's principal value of largest size. A coupling is the size of eQVzz/h, for the isotope's tabulated quadrupole moment Q (Stone, IAEA, INDC(NDS)-0833, 2021). A site's number counts its element's sites in the structure's order.", "The gradients are those of the magnetic state, whose order, uneven filling of the orbitals or slight distortion can give a site a gradient or an asymmetry that the structure's symmetry forbids. Where it makes a site's atoms differ, the largest is given. An NQR line leaves out the hyperfine field of that order, which would split it.", "The remaining notes are on the crystal's structure and ground state.", "In our tests on five chlorides and bromides, the gap in r²SCAN with a U was up to 1.5 eV too narrow. We have tested no fluoride, whose gap may be several eV too narrow.", "r²SCAN+U can choose the wrong magnetic order, or give one to a crystal that really has none."], "caution": "The crystal's structure or ground state is in some doubt; see the notes after the results.", "structure": {"cell": {"a": 6.149, "b": 6.856, "c": 6.594}, "sites": [["Fe", "4c", 0.25, 0.25, 0.25], ["Fe", "4e", 0, 0.25, 0.7117], ["O", "4e", 0, 0.25, 0.4226], ["F", "4e", 0, 0.25, 0.0336], ["F", "8g", 0.25, 0.5416, 0.25]], "relaxed_in": "r²SCAN+U (U = 2.5 eV on Fe)", "starting_structure": "a calculated one from the Materials Project"}, "values": {"sites": {"Fe1": {"Vzz_1e21_V_per_m2": -15.0, "asymmetry": 0.55}, "Fe2": {"Vzz_1e21_V_per_m2": 15.0, "asymmetry": 0.01}, "O": {"Vzz_1e21_V_per_m2": -4.72, "asymmetry": 0.08, "Vzz_axis": "along b", "isotope": "17O", "quadrupole_coupling_size_MHz": 2.92, "highest_NQR_line_MHz": 0.874}, "F1": {"Vzz_1e21_V_per_m2": -7.62, "asymmetry": 0.27}, "F2": {"Vzz_1e21_V_per_m2": 7.21, "asymmetry": 0.79}}}, "ground_state": {"method": "r²SCAN+U", "program": "dft", "energy_above_hull_meV_per_atom": 43, "magnetic_order": "ferrimagnetic"}, "notes_on_the_results": {"notes": ["By Löwdin's projections, O's p orbital along the axis of Vzz holds 1.81 electrons, and the two across it 1.71 each on average. These counts move charge from anions to cations, so they compare only between sites with like neighbours, and to about 0.03 electron. In our tests an imbalance of under 0.2 electron followed the gradient poorly.", "The remaining notes are on the crystal's structure and ground state.", "Another structure of this formula, one from the Materials Project in space group Amm2, lies 14 meV per atom below the crystal.", "The electrons with a U may settle in several states, and this is the lowest that a search found in this cell."]}, "run_times": {"this_property": ["r²SCAN+U single point with electric field gradients (12 atoms, 256 k-points, spin-polarised): 42 s on 4 vCPUs (AMD EPYC).", "r²SCAN+U single point (12 atoms, 256 k-points, spin-polarised): 50 s on 4 vCPUs (AMD EPYC).", "Together these used 6.1 vCPU-minutes."]}}